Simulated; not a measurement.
{"formula": "Cr3C2", "space_group": "Pnma", "property": "relaxed structure and ground state", "method": {"name": "r²SCAN", "program": "ABINIT 10.8.3", "in_general": "The crystal is relaxed with density functional theory in ABINIT, a plane-wave PAW code, using r²SCAN, a meta-GGA functional, with spin. DFT starts from a learned potential's guess (PET-MAD or PET-OMat) where that lies near the starting structure, and from the starting structure too where the guess goes far. A few collinear magnetic orders are tried wherever a moment survives, and the relaxation keeps the starting symmetry unless such an order lowers it. All this is at 0 K, for perfectly ordered crystals, without zero-point energy, spin–orbit coupling, a Hubbard U or long-range dispersion forces. ABINIT's PAW files are the JTH set, which was made with PBE.", "caveats": ["In our tests r²SCAN made most magnetic metals' net moments too large, a few by over half. A weak moment can be several times too large, and even a large one may not be real.", "r²SCAN puts the magnetic metals Cr, Fe and Co too low in energy beside many of their compounds, so one that has been made can seem unstable, most of all where that element is among its competing phases. In our tests, the formation energies of CoSb, Co₂P, Zr₂Co, HfCo₂, FeGe, FeSi and Cr₃Si lay about 0.1 to 0.2 eV per atom above measured ones, but those of Pt's alloys with Cr or Fe (CrPt₃, FePt, FePt₃ and Fe₃Pt) lay about as far below."]}, "notes": ["r²SCAN puts the magnetic metals Cr, Fe and Co too low in energy beside many of their compounds, so one that has been made can seem unstable, most of all where that element is among its competing phases. In our tests, the formation energies of CoSb, Co₂P, Zr₂Co, HfCo₂, FeGe, FeSi and Cr₃Si lay about 0.1 to 0.2 eV per atom above measured ones, but those of Pt's alloys with Cr or Fe (CrPt₃, FePt, FePt₃ and Fe₃Pt) lay about as far below.", "In our tests r²SCAN made most magnetic metals' net moments too large, a few by over half. A weak moment can be several times too large, and even a large one may not be real."], "values": {"volume_Å3_per_atom": 8.9, "density_g_per_cm3": 6.72, "formation_energy_eV_per_atom": 0.004, "band_gap_eV": 0.0, "magnetic_order": "antiferromagnetic", "net_spin_moment_μB_per_formula_unit": 0.0, "largest_atomic_spin_moment_μB": 1.62}, "structure": {"cell": {"a": 5.545, "b": 2.794, "c": 11.492}, "sites": [["Cr", "4c", 0.0232, 0.25, 0.0971], ["Cr", "4c", 0.1816, 0.25, 0.727], ["Cr", "4c", 0.3677, 0.25, 0.9302], ["C", "4c", 0.0968, 0.25, 0.2936], ["C", "4c", 0.2342, 0.25, 0.5461]], "relaxed_in": "r²SCAN", "starting_structure": "a measured one from the Crystallography Open Database", "before_relaxation": {"space_group": "Pnma", "cell": {"a": 5.533, "b": 2.829, "c": 11.472}, "sites": [["Cr", "4c", 0.0163, 0.25, 0.0983], ["Cr", "4c", 0.1808, 0.25, 0.7265], ["Cr", "4c", 0.3691, 0.25, 0.9313], ["C", "4c", 0.0993, 0.25, 0.2939], ["C", "4c", 0.2404, 0.25, 0.5469]]}}, "measured": ["Measured at an unlisted temperature: a = 5.533 Å, b = 2.829 Å and c = 11.472 Å (Acta Chemica Scandinavica, 1969; COD 9009906). The relaxed volume is 0.8% smaller. In the measured cell, the relaxed fractional coordinates put every atom within 0.05 Å of its measured place."], "notes_on_the_results": {"notes": ["Relaxed Cr₃C₂: space group Pnma, 20 atoms in the primitive cell, 8.90 Å³ per atom, 6.72 g/cm³", "Neighbours: Cr1 has 5 C (2 at 2.03, 2 at 2.29 to 2.30 and 1 at 2.68 Å, the nearest two 87° apart) and 11 Cr at 2.60 to 2.79 Å. Cr2 has 5 C (2 at 2.01 and 3 at 2.10 Å) and 10 Cr at 2.51 to 2.82 Å. Cr3 has 5 C (2 at 2.01, 1 at 2.05 and 2 at 2.11 Å) and 9 Cr at 2.51 to 2.79 Å. C1 has 8 Cr (7 at 2.01 to 2.29 and 1 at 2.68 Å). C2 has 7 Cr at 2.01 to 2.30 Å.", "Formation energy: 0.004 eV per atom, from antiferromagnetic bcc Cr (space group Im-3m) and graphite (space group P6_3/mmc).", "Magnetism: antiferromagnetic, with no net moment. Spins are parallel out to 2.55 Å, and opposed in all of the Cr3–Cr3 pairs at 2.58 Å and in all of the Cr1–Cr3 pairs at 2.60 Å. The spins form alternating (010) layers, 1.4 Å apart. The moments within atomic spheres, whose radii are about 0.4 of each atom's shortest bond and so grow with it, are Cr1 ±1.62, Cr2 ±0.70, Cr3 ±0.87, C1 ±0.08, C2 ±0.08 μB.", "This is the lowest state found from 57 collinear starts (19 more did not converge). On one structure close to the final one, rougher runs with fewer k-points give the states these energies in meV per Cr, by the share of pairs that are opposed: this order (none of Cr2–Cr3 at 2.55 Å, all of Cr3–Cr3 at 2.58 Å and all of Cr1–Cr3 at 2.60 Å), −72; all of Cr2–Cr3 at 2.55 Å, all of Cr3–Cr3 at 2.58 Å and all of Cr1–Cr3 at 2.60 Å, −48; none of Cr2–Cr3 at 2.55 Å, none of Cr3–Cr3 at 2.58 Å and all of Cr1–Cr3 at 2.60 Å (0.4 to 1.2 μB on Cr), −22; parallel (0.2 μB on only 1/3 of the Cr), 0. With each relaxed and with the full k-points, this state lies 49 meV per Cr below the state without moments.", "Band gap (r²SCAN): none, so it is a metal. The density of states at the Fermi level, averaged over about 0.1 eV, is 0.48 per eV per atom."]}, "run_times": {"this_calculation": ["ABINIT, r²SCAN single point, 60 runs: from 11 min (20 atoms, 288 k-points) to 7.3 h (20 atoms, 128 k-points, spin-polarised, light settings) on 16 vCPUs, summing to 145 h.", "The learned potential PET-OMat, finite-difference Hessian to precondition DFT's relaxation, 7 runs (20 atoms): 9 to 12 s each on 4 vCPUs, summing to 75 s.", "ABINIT, r²SCAN relaxation, 7 runs (20 atoms, spin-polarised): from 63 min (112 k-points, 3 steps) to 7.1 h (112 k-points, 4 steps) on 16 vCPUs, summing to 27 h.", "ABINIT, r²SCAN single point, with its SCF unconverged, 31 runs (20 atoms, spin-polarised, light settings): from 4.7 h to 8.0 h (both of those: 128 k-points) on 16 vCPUs, summing to 199 h.", "ABINIT, check of an input that wasn't run, unfinished, 16 runs: 1 to 4 s each on 16 vCPUs, summing to 26 s.", "ABINIT, r²SCAN single point, unfinished, 4 runs (spin-polarised, light settings): from 8.0 h to 8.0 h (both of those: 20 atoms, 128 k-points) on 16 vCPUs (AMD EPYC), summing to 32 h.", "ABINIT, r²SCAN single point with band energies (20 atoms, 252 k-points, bands at 150 k-points, spin-polarised): 2.6 h on 16 vCPUs (AMD EPYC).", "Together these used 6490 vCPU-hours."]}}